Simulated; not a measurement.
{"formula": "Ba2FeSnO6", "space_group": "Fm-3m", "property": "optical response and colour of a metal", "method": {"name": "r²SCAN+U (U = 2.5 eV on Fe)", "program": "dft", "known_error": "In our tests on 21 metals, its reflectance near 633 nm missed the measured one by 4 percentage points in the median, but by 19 to 28 in copper, TiN and AuAl₂, and in an earlier test by 38 in VN."}, "notes": ["The spectrum is that of independent particles, without local fields or spin–orbit coupling. The free electrons' damping isn't calculated, but taken as 0.1 eV. The transitions between bands are smeared by 0.1 eV, and their lifetimes, which would smooth peaks and dips, are left out.", "A reflectance is a flat surface's at normal incidence, and the colour is that of its mirror reflection in daylight. They and ε are means over polarisations. The film is free-standing and has that mean ε, and the sunlight is AM1.5G. The sphere is far smaller than the wavelength, and a value for a range is a mean over photon energy. The dip is the lowest clear local minimum from 390 to 750 nm, and its place is only rough.", "These are the figures of the magnetic order that is given, and can change much with that order. The plasma energy and colour can be far off if the moments are false.", "The lowest plasmon is taken as the first energy at which ε₁ rises through zero with an ε₂ under 2, or under 5 if that zero is sharp. The strongest peak of energy loss can lie far higher.", "The remaining notes are on the crystal's structure and ground state.", "r²SCAN+U can choose the wrong magnetic order, or give one to a crystal that really has none."], "caution": "The crystal's structure or ground state is in some doubt; see the notes after the results.", "values": {"unscreened_plasma_energy_of_free_electrons_eV": 1.73, "lowest_plasmon_eV": 1.89, "interband_onset_eV": null, "width_of_clear_window_above_plasmon_eV": 0.0, "reflectance_percent": {"450 nm": 18, "550 nm": 6, "633 nm": 12, "650 nm": 19}, "permittivity_at_633_nm": {"ε1": 0.33, "ε2": 1.2}, "dip_in_reflectance": {"wavelength_nm": 600, "reflectance_percent": 2}, "interband_ε2": {"0.5 eV": 20, "0.75 eV": 14, "1 eV": 7.2, "1.25 eV": 3.5, "1.5 eV": 3.1, "2 eV": 0.78, "3 eV": 2.4, "5 eV": 1.3}, "colour_CIELAB": {"L*": 31, "a*": 9, "b*": -27, "C*": 28}, "sunlight_absorbed_by_an_opaque_piece_percent": 73, "daylight_through_a_10_nm_film_percent": 94, "absorption_of_a_small_sphere_in_water_um2_per_um3": {"400 to 700 nm": 8.5, "700 to 1350 nm": 21}, "mean_interband_ε2_from_800_to_2500_nm": 8.3}, "structure": {"cell": {"a": 8.105}, "sites": [["Ba", "8c", 0.25, 0.25, 0.25], ["Fe", "4a", 0, 0, 0], ["Sn", "4b", 0.5, 0.5, 0.5], ["O", "24e", 0.2445, 0, 0]], "relaxed_in": "r²SCAN+U (U = 2.5 eV on Fe)", "starting_structure": "a calculated one from the Alexandria database"}, "ground_state": {"method": "r²SCAN+U", "program": "dft", "energy_above_hull_meV_per_atom": 57, "magnetic_order": "ferromagnetic"}, "notes_on_the_results": {"notes": ["The mean ε₁ first rises through zero at 1.40 eV, but with an ε₂ of 3.2 that is too damped to count as a plasmon. With such a loss a zero counts only if its width is under a fifth of its energy, and this one's width is 0.74 eV. The lowest zero that is sharp, or has little loss, is the plasmon at 1.89 eV.", "Up to 8 eV, the mean ε₂ of the transitions between bands has local peaks of 4.0 at 3.5 eV and 2.6 at 5.7 eV. It is already over 1 at 0.3 eV, the lowest energy that is looked at, so no onset is given. But it falls under 1 higher up. Counting only energies below 5 eV, it stays there longest from 1.98 eV, and that stretch ends at 2.67 eV. It is over 1 at the plasmon, so no clear window, in which it would stay under 1, opens there.", "Between 0.5 and 5 eV, a small sphere of it in water absorbs with its most prominent peak at 1.21 eV, where its cross-section for each volume is 29 μm² per μm³ and ε is −2.2 + 3.9i. The sphere's plasmon needs ε₁ near −3.5 and a small ε₂.", "The remaining notes are on the crystal's structure and ground state.", "The Fe ions lie on a symmetry axis and, by a rough count from the net moment, may have their d level partly filled. Uniform strains that split it led to no clearly lower state, but no run started from a Jahn–Teller distortion that alternates from ion to ion. So r²SCAN+U could have missed a gap that needs such a distortion, or an order of the orbitals or charges.", "The crystal comes out as a metal with its U, which suits insulators: a U favours moments, and an order of charges or orbitals that would open a gap can be missed."]}, "run_times": {"this_property": ["r²SCAN+U single point with independent-particle optics (10 atoms, 1,024 k-points, 104 bands, k·p interpolation between the k-points, spin-polarised): 81 s on 4 vCPUs (AMD EPYC)."]}}